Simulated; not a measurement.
{"formula": "InGaTeSe", "space_group": "P3m1", "property": "effective masses", "method": {"name": "r²SCAN+rVV10 without spin–orbit coupling or phonons, as the bare bands' conductivity masses, averaged over each edge's carriers at 300 K", "program": "The DFT code and BoltzTraP2 26.3.1", "known_error": "In our tests against HSE06 with spin–orbit coupling, r²SCAN's mean masses were 8% off for the electrons of 12 semiconductors and 13% off for the holes of nine, which were mostly too light."}, "notes": ["A carrier's mass is the harmonic mean over directions.", "The distance to the next band is the least at one k-point, among the states within 0.1 eV of the edge.", "Spin–orbit coupling on its heavy atoms can change the masses markedly.", "Coordinates of k are in the reciprocal axes of the conventional cell."], "caution": "The crystal's structure or ground state is in some doubt; see the notes after the results.", "values": {"electron_mass_mₑ": 0.17, "electron_masses_by_direction_mₑ": {"in the ab plane": 0.23, "along c": 0.11}, "electron_density_of_states_mass_mₑ": 0.18, "effective_density_of_conduction_states_at_300_K_per_cm3": 1.9e+18, "conduction_bottom_at": "A", "distance_to_the_next_conduction_band_eV": 2.7, "hole_mass_mₑ": 0.3, "hole_masses_by_direction_mₑ": {"in the ab plane": 0.88, "along c": 0.13}, "hole_density_of_states_mass_mₑ": 1.1, "effective_density_of_valence_states_at_300_K_per_cm3": 2.8e+19, "valence_top_at": "near k = (0.03, 0.05, 0.5)", "distance_to_the_next_valence_band_eV": 0.23}, "structure": {"cell": {"a": 4.052, "c": 8.402}, "sites": [["In", "1a", 0, 0, 0], ["Ga", "1a", 0, 0, 0.3099], ["Te", "1b", "1/3", "2/3", 0.8202], ["Se", "1c", "2/3", "1/3", 0.4328]], "relaxed_in": "r²SCAN+rVV10", "starting_structure": "a calculated one from the Alexandria database"}, "ground_state": {"method": "r²SCAN+rVV10", "program": "dft", "energy_above_hull_meV_per_atom": 97, "magnetic_order": "none"}, "notes_on_the_results": {"notes": ["The remaining notes are on the crystal's structure and ground state.", "In r²SCAN+rVV10, a gap as narrow as this crystal's is often half the real one, or less."]}, "run_times": {"this_property": ["r²SCAN+rVV10 single point with band energies, 5 runs (4 atoms, 243 k-points): from 7 s (bands at 1 k-point) to 16 s (bands at 186 k-points) on 4 vCPUs (AMD EPYC), summing to 61 s.", "r²SCAN+rVV10 single point with band energies, 2 runs (4 atoms, 243 k-points, bands at 320 k-points): 7 to 9 s each on 16 vCPUs (AMD EPYC).", "BoltzTraP2, band interpolation and Boltzmann transport (4 atoms, 4 bands, 534 irreducible k-points): 39 s on 4 vCPUs (Intel Xeon).", "Together these used 11 vCPU-minutes."]}}